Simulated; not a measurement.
{"material": "amorphous SiO₂/largely crystalline HfO₂ with an oxide layer of 50% Sr and 50% Ta", "family": "dipole layers between amorphous silica and largely crystalline hafnia", "design": {"dopant": "Ta", "codopant": "Sr", "share": 50}, "added_cations_1e14_per_cm2": {"Sr": 3.63, "Ta": 3.63}, "method": "Learned potentials made this structure. NEP89 quenched the two films, and PET-MAD relaxed them, and then, with every mass set to 25 u, melted the middle of the stack at 5000 K, held it at 3200 K for 4.5 ps, cooled it to 1400 K in 9 ps and then to 100 K, and relaxed it. r²SCAN at 500 eV (PAW, Γ point, dipole correction) then relaxed it for up to 12 steps, towards 0.12 eV/Å. Atoms tagged 0 stayed where the potentials put them, and those tagged 2 moved as one body. The undoped stacks' and crystalline oxides' values were calculated beforehand in the DFT code, with the same PAW files. A threshold shift is the vacuum step of a blank, which is the same stack with a layer of HfO₂, less this stack's.", "check_against_measurements": "This method missed its check: for six elements, differences between mean shifts were 0.32 V off, where 0.25 was allowed and predicting no change gives 0.44. That supports a large change's direction, and not its size. The other quantities are unchecked. Measured with Sr alone, in other stacks: the most negative of five caps of unknown dose (Kirsch et al., Applied Physics Letters, 2008), whose shifts were 0.25 to 0.6 V in size (Sivasubramani et al., VLSI Symposium 2007).", "limits": "There is no silicon channel, gate metal or fixed charge, and the layer was put at the interface by hand. The potentials have no explicit long-range electrostatics. PET-MAD's energies favour large dipoles more than r²SCAN's do, so it probably exaggerates differences between layers. The slab's free faces can set its gap. The melt's height is fixed by an assumed volume for each oxide, which the added thickness mostly repeats.", "note": "This is one small glass. Its step scatters from glass to glass by 0.6 to 1.2 V, depending on the layer, so only the mean of many is a prediction. A state's shares are as the DFT code divides it among the atoms, and another division would give other shares.", "zero_of_the_shifts": "The blank only adds HfO₂ to HfO₂, which should shift nothing, yet its vacuum step lies 0.26 ± 0.05 V from that of the stack with no layer, for an unknown cause. So the zero of these shifts is unsure by about that much, and those from the blank were mostly more negative than the measured ones.", "threshold_shift_of_all_cells_V": {"mean": -0.627, "standard_error": 0.074, "cells": 128, "mean_from_the_stack_with_no_layer": -0.362}, "r2SCAN": {"vacuum_step_hafnia_less_silica_eV": -1.389, "slab_gap_eV": 3.819, "highest_filled_state_shares": {"O": 0.96, "Si": 0.03, "Hf": 0.01, "Ta": 0.0, "Sr": 0.01}, "lowest_empty_state_shares": {"O": 0.34, "Si": 0.0, "Hf": 0.13, "Ta": 0.52, "Sr": 0.01}, "threshold_shift_V": -0.229, "largest_force_left_eV_per_angstrom": 0.105, "dopants": {"Sr": {"effective_coordination_number": 4.85, "oxygen_bond_angstrom": 2.557, "share_of_its_oxygens_on_Si": 0.53, "share_of_its_oxygens_on_Hf": 0.35}, "Ta": {"effective_coordination_number": 4.95, "oxygen_bond_angstrom": 1.936, "share_of_its_oxygens_on_Si": 0.24, "share_of_its_oxygens_on_Hf": 0.47}}, "Si_O_Si_bridges": 43, "oxygens_on_one_Si": 10, "O_O_bonds": 0}, "structure_from_the_learned_potentials": {"cell_angstrom": [10.5, 10.5, 30.0], "elements": "O O O O O O Si Si O Si Si O Si Si O O O Si O O O O O Si O Si O O O O O O Si O O Si Si Si O Si O O O O Si O O O Si O O Si Si Si O Si O O O Si O Si O O O Si O O O Si O O O Hf O Hf O O Hf O O O O O Hf Hf O O O O O O Hf O Hf O O O O Hf O O O O O O Hf Hf Hf Hf O O Hf O O O Hf Hf O O O Hf O O O Hf Hf Hf O Hf O O O Hf Hf O O Hf O O O O O Hf O Ta O O Sr O Sr Ta O Sr O O Ta O O Sr O O O O Ta O", "tags": "0100101101011100000011111000011001011101100101010000111000100011111111112112211222121222121121121111222111121211222221222121222221211211121121111111111111111111111111", "positions_angstrom": [[6.141, 8.973, 7.637], [10.074, 3.871, 12.263], [9.391, 1.949, 9.397], [10.166, 5.298, 6.591], [1.295, 8.095, 10.262], [6.963, 2.756, 8.749], [8.319, 3.188, 9.539], [9.288, 6.572, 15.263], [1.742, 6.793, 5.819], [4.673, 8.806, 10.78], [8.683, 5.002, 7.197], [8.56, 0.16, 11.446], [8.568, 3.342, 12.623], [1.669, 8.98, 11.604], [5.403, 3.307, 6.792], [3.148, 7.397, 7.996], [1.824, 9.548, 8.32], [3.17, 6.574, 6.591], [3.683, 3.306, 8.769], [4.172, 9.455, 9.386], [2.507, 2.872, 14.038], [6.078, 8.09, 15.438], [7.352, 4.239, 13.297], [2.874, 3.86, 10.094], [5.211, 7.35, 10.415], [0.199, 6.823, 6.341], [8.494, 9.266, 6.913], [4.538, 7.1, 5.862], [6.724, 8.22, 5.342], [3.185, 2.93, 11.401], [1.097, 1.779, 16.265], [7.877, 6.436, 6.976], [0.592, 8.653, 8.907], [1.265, 4.172, 10.141], [10.077, 9.801, 9.39], [9.022, 0.408, 9.872], [9.799, 7.264, 12.364], [5.096, 6.909, 14.83], [7.638, 0.006, 9.151], [5.983, 4.941, 12.819], [5.876, 6.396, 13.496], [3.407, 5.007, 6.842], [8.854, 4.558, 8.77], [10.332, 6.191, 11.258], [5.357, 8.448, 6.28], [4.56, 4.236, 13.222], [4.016, 9.436, 6.622], [1.372, 0.01, 11.748], [8.147, 7.855, 6.131], [7.968, 3.675, 6.511], [6.979, 1.038, 6.804], [7.304, 10.127, 7.625], [3.071, 3.771, 12.8], [5.036, 5.794, 10.185], [6.989, 2.775, 17.342], [4.506, 4.257, 7.758], [0.11, 7.644, 7.743], [5.345, 5.358, 8.672], [5.988, 9.49, 11.544], [3.329, 9.028, 8.07], [9.567, 7.525, 5.363], [6.842, 2.643, 7.139], [7.965, 3.155, 11.107], [0.052, 5.854, 15.899], [3.377, 8.804, 11.812], [7.577, 9.468, 12.087], [3.512, 5.331, 10.425], [0.588, 8.247, 12.696], [6.032, 5.054, 11.205], [0.642, 4.816, 11.536], [8.486, 8.122, 11.828], [1.926, 4.923, 12.573], [10.368, 3.649, 24.657], [3.45, 9.202, 19.26], [9.023, 8.237, 19.711], [10.366, 10.339, 23.131], [5.116, 9.221, 22.844], [6.869, 5.201, 21.005], [5.169, 6.566, 20.458], [5.116, 6.499, 22.645], [5.117, 3.969, 22.835], [6.864, 3.65, 24.654], [3.49, 2.611, 20.813], [8.616, 9.224, 22.838], [5.055, 1.379, 20.515], [6.866, 5.088, 23.125], [10.369, 6.455, 24.596], [10.364, 1.206, 24.608], [5.222, 0.024, 18.91], [1.615, 9.219, 22.839], [10.363, 5.731, 20.909], [2.196, 5.808, 18.801], [1.615, 7.747, 24.228], [3.398, 0.035, 20.934], [3.215, 4.078, 19.214], [8.617, 3.974, 22.842], [7.715, 5.79, 18.672], [7.502, 8.632, 17.452], [6.106, 0.174, 16.108], [6.556, 6.759, 17.191], [5.124, 1.248, 22.647], [8.616, 6.502, 22.642], [3.363, 8.895, 24.658], [6.827, 7.763, 20.774], [3.543, 7.78, 20.658], [3.653, 7.5, 14.546], [6.841, 3.898, 19.146], [1.616, 2.5, 24.233], [8.497, 6.456, 20.482], [5.116, 7.748, 24.231], [5.304, 7.909, 18.766], [7.446, 9.77, 13.666], [10.368, 5.086, 23.125], [3.367, 6.453, 24.6], [1.621, 6.496, 22.642], [10.364, 8.897, 24.655], [3.366, 10.334, 23.13], [10.325, 9.647, 19.167], [6.866, 6.456, 24.599], [6.867, 8.898, 24.657], [8.617, 1.254, 22.647], [1.788, 1.516, 20.502], [1.618, 3.967, 22.838], [1.316, 8.4, 19.736], [3.368, 3.647, 24.655], [3.367, 5.085, 23.125], [8.615, 7.752, 24.227], [5.118, 2.502, 24.229], [3.369, 1.205, 24.6], [6.969, 9.221, 19.364], [1.612, 1.247, 22.65], [5.138, 5.187, 18.948], [2.824, 4.05, 17.023], [6.866, 10.34, 23.132], [8.46, 1.537, 20.515], [10.381, 0.505, 20.84], [3.373, 5.263, 20.994], [8.617, 2.501, 24.234], [6.658, 2.57, 20.684], [1.479, 3.058, 19.392], [6.871, 1.207, 24.607], [5.051, 5.918, 16.132], [6.84, 0.064, 21.002], [1.716, 6.608, 20.506], [3.452, 1.063, 16.926], [2.785, 2.628, 15.91], [8.742, 3.149, 19.452], [4.892, 2.637, 18.745], [4.302, 9.739, 14.169], [9.146, 8.227, 15.321], [9.155, 2.945, 16.114], [7.763, 9.516, 15.635], [8.477, 0.22, 19.006], [2.272, 6.515, 16.412], [1.998, 10.086, 14.927], [8.881, 2.247, 13.729], [5.475, 1.646, 17.046], [1.801, 0.253, 18.899], [7.918, 5.987, 15.938], [10.418, 0.354, 13.597], [4.781, 2.605, 15.616], [8.817, 0.451, 15.847], [0.162, 9.546, 17.223], [9.328, 6.388, 13.624], [1.781, 10.34, 16.725], [2.907, 8.889, 17.338]]}, "structure_after_r2SCAN": {"cell_angstrom": [10.5, 10.5, 30.0], "elements": "O O O O O O Si Si O Si Si O Si Si O O O Si O O O O O Si O Si O O O O O O Si O O Si Si Si O Si O O O O Si O O O Si O O Si Si Si O Si O O O Si O Si O O O Si O O O Si O O O Hf O Hf O O Hf O O O O O Hf Hf O O O O O O Hf O Hf O O O O Hf O O O O O O Hf Hf Hf Hf O O Hf O O O Hf Hf O O O Hf O O O Hf Hf Hf O Hf O O O Hf Hf O O Hf O O O O O Hf O Ta O O Sr O Sr Ta O Sr O O Ta O O Sr O O O O Ta O", "tags": "0100101101011100000011111000011001011101100101010000111000100011111111112112211222121222121121121111222111121211222221222121222221211211121121111111111111111111111111", "positions_angstrom": [[6.141, 8.973, 7.637], [10.103, 3.867, 12.257], [9.391, 1.949, 9.397], [10.166, 5.298, 6.591], [1.301, 8.085, 10.252], [6.963, 2.756, 8.749], [8.322, 3.19, 9.537], [9.343, 6.64, 15.269], [1.742, 6.793, 5.819], [4.683, 8.812, 10.779], [8.683, 5.002, 7.197], [8.568, 0.169, 11.437], [8.59, 3.356, 12.616], [1.687, 8.972, 11.59], [5.403, 3.307, 6.792], [3.148, 7.397, 7.996], [1.824, 9.548, 8.32], [3.17, 6.574, 6.591], [3.683, 3.306, 8.769], [4.172, 9.455, 9.386], [2.623, 2.917, 14.06], [6.144, 8.192, 15.469], [7.388, 4.264, 13.296], [2.904, 3.863, 10.106], [5.224, 7.367, 10.391], [0.199, 6.823, 6.341], [8.494, 9.266, 6.913], [4.538, 7.1, 5.862], [6.724, 8.22, 5.342], [3.236, 2.954, 11.426], [1.245, 1.897, 16.319], [7.877, 6.436, 6.976], [0.592, 8.653, 8.907], [1.296, 4.168, 10.158], [10.077, 9.801, 9.39], [9.026, 0.408, 9.867], [9.821, 7.269, 12.365], [5.183, 6.999, 14.849], [7.638, 0.006, 9.151], [6.039, 5.011, 12.83], [5.972, 6.46, 13.528], [3.407, 5.007, 6.842], [8.854, 4.558, 8.77], [10.347, 6.19, 11.263], [5.357, 8.448, 6.28], [4.603, 4.326, 13.22], [4.016, 9.436, 6.622], [1.375, 0.002, 11.709], [8.147, 7.855, 6.131], [7.968, 3.675, 6.511], [6.979, 1.038, 6.804], [7.304, 10.127, 7.625], [3.126, 3.824, 12.808], [5.061, 5.808, 10.186], [7.166, 2.846, 17.397], [4.506, 4.257, 7.758], [0.11, 7.644, 7.743], [5.345, 5.358, 8.672], [6.002, 9.486, 11.555], [3.329, 9.028, 8.07], [9.567, 7.525, 5.363], [6.842, 2.643, 7.139], [7.977, 3.178, 11.104], [0.113, 5.926, 15.9], [3.386, 8.796, 11.804], [7.598, 9.474, 12.085], [3.544, 5.332, 10.44], [0.617, 8.244, 12.69], [6.081, 5.114, 11.214], [0.666, 4.821, 11.542], [8.512, 8.13, 11.826], [1.947, 4.942, 12.582], [10.539, 3.844, 24.657], [3.599, 9.36, 19.258], [9.179, 8.414, 19.717], [10.537, 10.534, 23.131], [5.288, 9.416, 22.844], [7.034, 5.38, 21.006], [5.33, 6.745, 20.466], [5.287, 6.694, 22.645], [5.288, 4.164, 22.835], [7.035, 3.845, 24.654], [3.653, 2.794, 20.818], [8.787, 9.419, 22.838], [5.212, 1.564, 20.506], [7.037, 5.283, 23.125], [10.54, 6.65, 24.596], [10.535, 1.401, 24.608], [5.404, 0.224, 18.866], [1.786, 9.414, 22.84], [10.533, 5.912, 20.922], [2.359, 5.986, 18.805], [1.786, 7.942, 24.228], [3.572, 0.214, 20.92], [3.367, 4.246, 19.212], [8.788, 4.169, 22.842], [7.886, 5.955, 18.682], [7.612, 8.753, 17.452], [6.242, 0.312, 16.073], [6.626, 6.871, 17.234], [5.295, 1.443, 22.647], [8.787, 6.697, 22.642], [3.534, 9.09, 24.659], [6.997, 7.934, 20.774], [3.702, 7.961, 20.671], [3.744, 7.584, 14.534], [7.019, 4.059, 19.147], [1.787, 2.695, 24.233], [8.667, 6.624, 20.474], [5.287, 7.943, 24.231], [5.445, 8.093, 18.8], [7.493, 9.798, 13.66], [10.54, 5.281, 23.125], [3.538, 6.648, 24.6], [1.792, 6.692, 22.642], [10.536, 9.092, 24.655], [3.537, 10.528, 23.13], [10.49, 9.815, 19.188], [7.037, 6.651, 24.599], [7.038, 9.092, 24.657], [8.788, 1.449, 22.647], [1.952, 1.685, 20.5], [1.789, 4.162, 22.838], [1.484, 8.578, 19.755], [3.539, 3.842, 24.656], [3.538, 5.28, 23.126], [8.786, 7.947, 24.227], [5.289, 2.697, 24.229], [3.54, 1.4, 24.6], [7.147, 9.385, 19.366], [1.783, 1.442, 22.65], [5.326, 5.382, 18.921], [2.934, 4.194, 17.037], [7.038, 10.535, 23.132], [8.621, 1.708, 20.52], [10.546, 0.684, 20.854], [3.545, 5.445, 20.986], [8.788, 2.696, 24.234], [6.814, 2.747, 20.679], [1.639, 3.237, 19.412], [7.042, 1.402, 24.608], [5.131, 6.023, 16.155], [7.001, 0.243, 20.993], [1.883, 6.784, 20.509], [3.602, 1.156, 16.882], [2.941, 2.759, 15.94], [8.912, 3.339, 19.496], [5.018, 2.809, 18.739], [4.366, 9.829, 14.155], [9.227, 8.295, 15.298], [9.287, 2.985, 16.065], [7.853, 9.596, 15.631], [8.65, 0.396, 19.005], [2.322, 6.662, 16.414], [2.057, 10.173, 14.92], [8.905, 2.252, 13.71], [5.63, 1.755, 17.077], [1.95, 0.433, 18.886], [7.974, 6.096, 15.972], [10.448, 0.351, 13.564], [4.925, 2.791, 15.696], [8.947, 0.505, 15.81], [0.298, 9.651, 17.252], [9.354, 6.408, 13.636], [1.89, 10.47, 16.716], [3.042, 9.031, 17.344]]}, "run_times": ["melt and quench of 2 cells with the learned potential PET-MAD, 64 runs (166 atoms): 3,141 to 6,192 s each on 4 vCPUs (AMD EPYC).", "r²SCAN relaxation, 128 runs (166 atoms): 117 to 1,399 s each on 16 vCPUs (AMD EPYC, Intel Xeon).", "HSE06 single point, 4 runs (166 atoms): 472 to 750 s each on 16 vCPUs (AMD EPYC, Intel Xeon)."]}